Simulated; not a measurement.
{"formula": "LaNiO2(O2)", "space_group": "P-1", "property": "surface energy and band edges", "of": {"face": "(0 1 1)", "terminations": ["O, with LaNi at 0.73 Å beneath it as cut", "O, with O at 1.24 Å beneath it as cut"]}, "method": {"name": "r²SCAN+U (U = 2.4 eV on Ni) on a slab, with HSE06 for the band edges that are marked so", "program": "dft", "known_error": "Magnets with a gap are untested, and on ten faces of other crystals ionisation energies were on average 0.8 eV too low in r²SCAN and 0.4 eV off in HSE06, and up to 1.7 and 1.1 too low. No slab in those tests had a U."}, "notes": ["The slab was started in the crystal's magnetic order, and no other was tried at the face.", "The moments are sizes, for each element's outermost atoms, however deep those lie. Each is within a sphere whose radius is about 0.4 of its atom's shortest bond, so a change in that bond at the face changes the value by that alone.", "The cut breaks 12.7 La–O (2.57 to 2.62 Å) and 4.2 Ni–O (1.86 Å) bonds per nm², for the two new faces together.", "The slab's two sides differ, so its energy and stress are their means, and any pair of numbers is in the order of the terminations.", "In the slab's middle, the orbitals that have a U started from the crystal's own filling. Near its faces they went on from a thinner slab's, which had started from that too. The free atoms were slightly shaken. The outer ions' other fillings weren't searched, and one may lie lower.", "The slab is bare and stoichiometric. A learned potential (PET-OMat) chose its cut and starting positions, from which r²SCAN+U relaxed it, with its middle held. A reconstruction may have been missed.", "The remaining notes are on the crystal's structure and ground state.", "In our tests on oxides, the gap in r²SCAN with a U missed measured ones by 0.5 eV on average, and was about as often too wide as too narrow.", "r²SCAN+U can choose the wrong magnetic order, or give one to a crystal that really has none."], "caution": "Some of these results are doubtful; see the notes after them.", "values": {"mean_surface_energy_J_per_m2": 0.73, "ionisation_energy_eV": [5.25, 6.46], "electron_affinity_eV": [4.17, 5.38], "ionisation_energy_hse06_eV": [6.14, 7.61], "electron_affinity_hse06_eV": [3.7, 5.18], "mean_tensile_surface_stress_averaged_over_directions_N_per_m": 0.0, "outer_atoms_move_out_from_slab_middle_A": [{"O": -0.11}, {"O": -0.6}], "moment_within_spheres_of_topmost_atoms_μB": [{"Ni": 1.49}, {"Ni": 1.06}], "their_moment_within_spheres_in_the_crystal_μB": [{"Ni": 0.92}, {"Ni": 0.92}]}, "structure": {"cell": {"a": 3.977, "b": 4.021, "c": 5.732, "alpha": 72.42, "beta": 74.47, "gamma": 63.64}, "sites": [["La", "1a", 0, 0, 0], ["Ni", "1h", 0.5, 0.5, 0.5], ["O", "2i", 0.0032, 0.1676, 0.5211], ["O", "2i", 0.382, 0.3886, 0.8322]], "relaxed_in": "r²SCAN+U (U = 2.4 eV on Ni)", "starting_structure": "a calculated one from the Alexandria database", "slab": {"atoms": 72, "thickness_A": 19.7, "surface_cell": {"a": 5.92, "b": 7.95, "gamma": 87.6}}}, "ground_state": {"method": "r²SCAN+U", "program": "dft", "energy_above_hull_meV_per_atom": 169, "magnetic_order": "antiferromagnetic"}, "notes_on_the_results": {"notes": ["Relaxing moves O atoms by up to 1.5 Å, so the values are of a face that has rearranged, and may no longer end as it was cut.", "In HSE06 the crystal and the slab may have their open shells in different states, so its band edges are less sure.", "Another cut of this face gives 0.61 J/m², as the mean of its two sides."]}, "run_times": {"this_property": ["The learned potential PET-OMat, first guess at the structure, which DFT may not use (12 atoms): 12 s on 4 vCPUs (AMD EPYC).", "The learned potential PET-OMat, screening and relaxations of candidate slabs, 3 runs (at most 96 atoms): from 2.4 min (1 face) to 9.4 min (15 faces) on 16 vCPUs, summing to 16 min.", "r²SCAN+U relaxation in a fixed cell, 14 runs (spin-polarised): from 11 s (12 atoms, 80 k-points, 5 steps) to 10 min (72 atoms, 12 k-points, cell with vacuum, 12 steps) on 16 vCPUs, summing to 35 min.", "r²SCAN+U single point, 2 runs (12 atoms, spin-polarised): 13 s (75 k-points) and 14 s (80 k-points) on 4 vCPUs (AMD EPYC).", "r²SCAN+U single point, 21 runs (spin-polarised): from 7 s (12 atoms, 96 k-points) to 5.1 min (72 atoms, 12 k-points, cell with vacuum) on 16 vCPUs, summing to 34 min.", "r²SCAN+U single point with band energies, 4 runs (spin-polarised, cell with vacuum): from 90 s (36 atoms, 35 k-points, bands at 35 k-points) to 8.2 min (72 atoms, 12 k-points, bands at 29 k-points) on 16 vCPUs, summing to 20 min.", "r²SCAN+U single point with band energies (12 atoms, 60 k-points, bands at 1 k-point, spin-polarised): 11 s on 4 vCPUs (AMD EPYC).", "HSE06 single point with band energies (12 atoms, 60 k-points, bands at 6 k-points, spin-polarised): 51 s on 16 vCPUs (AMD EPYC).", "HSE06 single point, 4 runs (spin-polarised, cell with vacuum): from 19 min (24 atoms, 12 k-points) to 3.9 h (48 atoms, 8 k-points) on 16 vCPUs, summing to 7.6 h.", "Together these used 150 vCPU-hours.", "These runs were for 4 cuts of its faces together."]}}